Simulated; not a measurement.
{"subject": "Diffusion of one Ta adatom on Ir(110)", "series": ["Adatoms on Ir(110), in which the adatom changes", "Ta adatoms on metals' fcc (110) faces, in which the substrate's metal changes"], "substrate": "The cell has Ir₈₄ and one adatom, in 10.83 × 11.49 Å at 90°, and is 23.6 Å high. It was cut from the fcc crystal (a = 3.830 Å in PBEsol), with close-packed rows along x, and its lowest 36 atoms are held. The clean slab was relaxed in each semilocal method, also from one random shake, which found nothing lower by over 0.02 eV. No other reconstruction was tried, whatever the real face does.", "method": {"PBEsol": "Plane-wave PAW in the DFT code, with a cutoff of 420 eV (the middle of a smooth one), 3 × 3 k-points centred on Γ, Gaussian smearing of 0.15 eV extrapolated to zero, and a dipole correction. Sites and saddles were run without spin, unless a test of each found a lower magnetic state. Each site and saddle is converged to 0.03 eV/Å on DFT's own forces, and each saddle's DFT curvature along its path is negative or nearly zero, unless a doubt says otherwise. Forces had an SCF tolerance of 1e-6 eV an atom, which is looser than the default. Each energy had the default, and the program's search for lower electronic states. In a magnetic slab that search keeps the order of the slab's moments.", "r²SCAN+rVV10": "Converged in the same way at its own lattice constant (+0.1%), with a cutoff of 570 eV. Its points began at PBEsol's, and it had no search of its own for other sites or paths.", "RPBE": "Converged in the same way at its own lattice constant (+1.5%), with a cutoff of 420 eV. Its points began at PBEsol's, and it had no search of its own for other sites or paths.", "search": "The learned potential PET-MAD-S v1.6.0, corrected to this case's 26 PBEsol points, proposed the structures. From 9 unlike places it found 1 site and traced 2 paths between sites, and 2 exchanges with one surface atom, of which DFT followed the lowest if it came within about 0.6 eV of the hops. Every energy here is DFT's, but which sites a saddle joins, and the stability of each point in other directions, rest on that corrected potential.", "left_out": "The energies have no zero-point or thermal part, and no spin–orbit coupling. The cell is neutral, and the surface has no defects but those named."}, "known_errors": ["Against 87 measured barriers on flat faces, mostly of metals, r²SCAN+rVV10's median error is 26% (0.08 eV), more often too high than too low, which misses our mark of 20%. Between cases that share an adatom or a substrate and differ by over 0.1 eV, it has the right order in 169 of 186 pairs, with a mean error of 47% of the mean difference. The measurements have errors too, and those of different laboratories sometimes differ severalfold. On the 67 that all three have, the median errors are 25% in r²SCAN+rVV10, 26% in PBEsol and 19% in RPBE.", "Against 26 measured adsorption energies of metal atoms, nearly all on metals, r²SCAN+rVV10's median error is 26% (0.53 eV; always guessing the measured median gives 15%), and it binds too strongly in 21. That misses our mark of 10%.", "A harder search from other starts, begun on another potential, was made for 24 random cases of this sort. It changed none of 31 barriers by over 0.03 eV, and 2 more had a value in only one of the searches. Rearranged structures are only met by chance, and it met one over 0.1 eV below the usual search's lowest in 1 of those cases. In one its lowest site was 1.6 eV (20%) higher.", "In 15 random cases on flat metals, two more layers with a finer k-mesh and more vacuum changed barriers by a mean of 0.01 eV (2% of their mean size) and at most 0.03 eV, and adsorption energies by a mean of 0.04 eV (1% or less of their mean size) and at most 0.14 eV. In 1 case the larger cell gave no barrier. In one more the two cells' lowest sites were unlike structures, 2.8 eV apart.", "In 11 random cases on flat metals, a wider cell changed barriers by a mean of 0.01 eV (3% of their mean size) and at most 0.07 eV, and adsorption energies by a mean of 0.04 eV (1% of their mean size) and at most 0.11 eV. In one more the two cells' lowest sites were unlike structures, 1.1 eV apart."], "meanings": "An adsorption energy is from the clean slab and the free atom, and is negative where the atom binds. A barrier for hopping is the highest saddle on the lowest route that was found from the adatom's lowest site to a copy of it, less that site's energy. A structure counts as rearranged, and not as a site, if an atom of the slab has left its place, or if the adatom lies over 2 Å below where it would touch the slab from above (by covalent radii). In an exchange the adatom takes a surface atom's place, and that atom becomes the adatom. Its barrier also counts from the lowest site.", "doubts": ["Some of these results are doubtful; see the notes after them."], "energies_eV": {"barrier for hopping, in the easiest direction": {"PBEsol": 0.866, "r²SCAN+rVV10": 0.887, "RPBE": 0.799}, "barrier for hopping, in any other direction": {"PBEsol": 2.186, "r²SCAN+rVV10": 2.204, "RPBE": 1.921}, "barrier for exchange with a surface atom": {"PBEsol": 0.893, "r²SCAN+rVV10": 0.862, "RPBE": 0.791}, "adsorption energy": {"PBEsol": -9.884, "r²SCAN+rVV10": -9.363, "RPBE": -8.325}}, "agreement_between_methods": ["The barrier for hopping spans 0.088 eV among these 3 methods, or 10% of their mean size.", "The adsorption energy spans 1.559 eV among these 3 methods, or 17% of their mean size.", "Of the easiest hop and exchange, the easiest hop is lower in PBEsol, while exchange is lower in r²SCAN+rVV10, while the two lie within 0.02 eV in RPBE.", "They agree on the sign of each energy that more than one of them gives."], "rates_per_second": {"about": "At 25, 100, 250 and 400 °C, for crossing one copy of that saddle from the site that its barrier counts from, by transition-state theory with no tunnelling or recrossing. Every method takes PBEsol's prefactors, which treat the adatom alone, on a held slab, as a quantum harmonic oscillator. The prefactors haven't been checked against measurements, and an error of 0.1 eV in a barrier changes a rate 49-fold at 25 °C and 5.6-fold at 400 °C.", "hopping, in the easiest direction": {"prefactor": "1.5e12, 1.5e12, 1.5e12, 1.5e12 (from vibrations of 2.2, 2.9 and 5.3 THz at the site, and 4.7 and 4.7 THz across the saddle)", "PBEsol": "3.5e-3, 3.1e0, 6.9e3, 5.0e5", "r²SCAN+rVV10": "1.5e-3, 1.6e0, 4.3e3, 3.5e5", "RPBE": "4.7e-2, 2.5e1, 3.1e4, 1.6e6", "fastest_over_slowest": "31, 15, 7, 4.6"}, "hopping, in any other direction": {"prefactor": "1.5e12, 1.5e12, 1.5e12, 1.5e12 (from vibrations of 2.2, 2.9 and 5.3 THz at the site, and 3.8 and 5.9 THz across the saddle)", "PBEsol": "1.6e-25, 4.4e-18, 1.3e-9, 6.4e-5", "r²SCAN+rVV10": "8.1e-26, 2.5e-18, 8.6e-10, 4.7e-5", "RPBE": "4.9e-21, 1.7e-14, 4.6e-7, 6.1e-3", "fastest_over_slowest": "6.1e4, 6.6e3, 5.3e2, 1.3e2"}, "exchange with a surface atom": {"prefactor": "1.5e12, 1.5e12, 1.5e12, 1.5e12 (assumed to be that for hopping in the easiest direction, so these rates may be tenfold off or more)", "PBEsol": "1.2e-3, 1.3e0, 3.8e3, 3.1e5", "r²SCAN+rVV10": "4.1e-3, 3.5e0, 7.6e3, 5.4e5", "RPBE": "6.5e-2, 3.2e1, 3.7e4, 1.8e6", "fastest_over_slowest": "53, 24, 9.6, 5.8"}}, "routes_in_PBEsol": {"barrier for hopping, in the easiest direction": "The route runs along the close-packed rows. On the corrected potential the route has 1 move, of 2.7 Å, and advances by (2.7, 0.0) Å.", "barrier for hopping, in any other direction": "The route runs across the close-packed rows. On the corrected potential the route has 1 move, of 3.8 Å, and advances by (0.0, -3.8) Å.", "barrier for exchange with a surface atom": "On the corrected potential the Ir atom that is pushed out ends 4.7 Å from where the adatom was, across the close-packed rows."}, "sites_and_saddles_in_PBEsol": {"lowest site": {"place": "a hollow of the trough", "nearest_neighbours_A": "1 Ir at 2.50, 4 Ir at 2.61", "height_over_the_clean_slab's_outermost_atom_A": 1.27, "most_displaced_atom_of_the_slab": "Ir, by 0.09 Å", "adatom's_Bader_charge_e": 1.22, "adatom's_Hirshfeld_moment_muB": 0.0, "change_in_the_work_function_eV": -0.45, "atoms_around_the_adatom_A": "Ta 0.00 0.00 0.00; Ir 0.00 0.00 -2.50; Ir -1.37 -1.87 -1.20; Ir -1.37 1.87 -1.20; Ir 1.37 -1.87 -1.20; Ir 1.37 1.87 -1.20; Ir -2.73 0.00 -2.45; Ir 2.73 0.00 -2.45"}, "saddle of the hop in the easiest direction": {"energy_over_the_lowest_site_eV": 0.866, "place": "a long bridge, in the trough", "nearest_neighbours_A": "2 Ir at 2.40, 2 Ir at 2.61", "height_over_the_clean_slab's_outermost_atom_A": 1.15, "most_displaced_atom_of_the_slab": "Ir, by 0.21 Å", "adatom's_Bader_charge_e": 1.2, "adatom's_Hirshfeld_moment_muB": 0.0, "change_in_the_work_function_eV": -0.48, "adatom's_rough_share_of_the_motion_along_the_path": 0.9, "atoms_around_the_adatom_A": "Ta 0.00 0.00 0.00; Ir 0.00 -2.12 -1.11; Ir 0.00 2.12 -1.11; Ir -1.36 0.00 -2.23; Ir 1.36 0.00 -2.23; Ir -2.73 -1.95 -1.10; Ir -2.73 1.95 -1.10; Ir 2.73 -1.95 -1.10; Ir 2.73 1.95 -1.10"}, "saddle of the hop in another direction": {"energy_over_the_lowest_site_eV": 2.186, "place": "a short bridge, on a row", "nearest_neighbours_A": "2 Ir at 2.30", "height_over_the_clean_slab's_outermost_atom_A": 1.87, "most_displaced_atom_of_the_slab": "Ir, by 0.12 Å", "adatom's_Bader_charge_e": 0.89, "adatom's_Hirshfeld_moment_muB": 0.0, "change_in_the_work_function_eV": -0.72, "adatom's_rough_share_of_the_motion_along_the_path": 0.99, "atoms_around_the_adatom_A": "Ta 0.00 0.00 0.00; Ir 1.45 -0.01 -1.79; Ir -1.45 -0.01 -1.79; Ir 0.00 1.91 -3.06; Ir 0.00 -1.92 -3.06; Ir 1.35 3.83 -1.86; Ir -1.35 3.83 -1.86; Ir 1.35 -3.85 -1.86; Ir -1.35 -3.85 -1.86; Ir 4.08 -0.01 -1.87; Ir -4.08 -0.01 -1.87; Ir 2.72 1.93 -3.05; Ir -2.72 1.93 -3.05"}, "saddle of the exchange": {"energy_over_the_lowest_site_eV": 0.893, "nearest_neighbours_A": "1 Ir at 2.39, 1 Ir at 2.50, 2 Ir at 2.54", "height_over_the_clean_slab's_outermost_atom_A": 0.9, "most_displaced_atom_of_the_slab": "Ir, by 0.87 Å", "adatom's_Bader_charge_e": 1.27, "adatom's_Hirshfeld_moment_muB": 0.0, "change_in_the_work_function_eV": -0.2, "adatom's_rough_share_of_the_motion_along_the_path": 0.13, "atoms_around_the_adatom_A": "Ta 0.00 0.00 0.00; Ir 0.00 -2.34 -0.46; Ir 0.00 2.35 -0.85; Ir 1.38 0.33 -2.10; Ir -1.38 0.33 -2.10; Ir 2.62 -1.61 -0.85; Ir -2.62 -1.61 -0.85; Ir 2.71 2.26 -0.86; Ir -2.72 2.26 -0.86; Ir 0.00 -1.60 -3.46; Ir 0.00 2.26 -3.52"}, "end of the exchange": {"nearest_neighbours_A": "1 Ir at 2.56, 1 Ir at 2.60, 1 Ir at 2.68, 3 Ir at 2.70, 1 Ir at 2.72, 1 Ir at 2.84", "height_over_the_clean_slab's_outermost_atom_A": 0.14, "most_displaced_atom_of_the_slab": "Ir, by 2.65 Å, with its neighbours 1 Ir at 2.54, 1 Ta at 2.56, 1 Ir at 2.58, 2 Ir at 2.68 Å", "place": "in the place of the atom that it pushed out", "adatom's_Bader_charge_e": 1.5, "adatom's_Hirshfeld_moment_muB": 0.0, "change_in_the_work_function_eV": -0.14, "atoms_around_the_adatom_A": "Ta 0.00 0.00 0.00; Ir 1.45 -1.76 1.16; Ir -1.33 -1.81 -1.31; Ir 1.40 -1.82 -1.38; Ir -1.31 1.98 -1.28; Ir 0.05 0.09 -2.70; Ir 1.40 1.95 -1.25; Ir -2.72 0.08 -0.13; Ir 2.83 0.03 -0.08; Ir 0.06 -3.69 -0.08; Ir -2.66 0.09 -2.74; Ir 2.76 0.09 -2.75; Ir 0.05 3.91 -0.14"}}, "clean_surface": {"work_function_eV": {"PBEsol": 5.07, "r²SCAN+rVV10": 5.05, "RPBE": 4.83}, "top_layer's_d_band_centre_from_the_Fermi_level_eV": {"PBEsol": {"Ir": -2.09}}, "largest_Hirshfeld_moment_of_an_atom_muB": {"PBEsol": 0.0, "r²SCAN+rVV10": 0.41, "RPBE": 0.0}}, "free_atom": {"moment_muB": {"PBEsol": 3.0, "r²SCAN+rVV10": 3.0, "RPBE": 3.0}}, "notes_on_the_results": {"doubts": ["For the lowest site, saddle of the hop in the easiest direction, saddle of the hop in another direction, saddle of the exchange and clean slab, the program warned in r²SCAN+rVV10 that it couldn't confirm the electronic state as the lowest.", "The clean slab is magnetic in r²SCAN+rVV10 (up to 0.41 μB on an atom), but not in PBEsol and RPBE. That magnetism may be an error of the functional, which its values then carry."]}, "run_times": ["r²SCAN+rVV10 relaxation of a bulk metal in the DFT code (1 atoms): 12 s on 8 vCPUs (AMD EPYC).", "r²SCAN+rVV10 relaxation of a clean slab (84 atoms): 2,723 s on 16 vCPUs (AMD EPYC).", "PBEsol relaxation of a bulk metal in the DFT code (1 atoms): 8 s on 8 vCPUs (AMD EPYC).", "PBEsol relaxation of a clean slab, 2 runs (84 atoms): 101 to 340 s each on 16 vCPUs (AMD EPYC).", "search for sites and paths on the learned potential PET-MAD-S v1.6.0 (85 atoms): 238 s on 8 vCPUs (AMD EPYC).", "PBEsol single points that steer the search in the DFT code, 5 runs (85 atoms): 11 to 17 s each on one H100.", "search for sites and paths on the learned potential PET-MAD-S v1.6.0, corrected to the DFT points so far, 2 runs (85 atoms): 430 to 490 s each on 8 vCPUs (AMD EPYC).", "PBEsol points that settle a minimum, and its search for lower states, in the DFT code, 2 runs (85 atoms): 37 to 45 s each on one H100.", "PBEsol points that settle a saddle, and its search for lower states, in the DFT code, 3 runs (85 atoms): 52 to 94 s each on one H100.", "PBEsol single point of a clean slab, with the search for lower states, in the DFT code (84 atoms): 331 s on 16 vCPUs (AMD EPYC).", "PBEsol states of a free atom in the DFT code (1 atoms): 16 s on 8 vCPUs (AMD EPYC).", "PBEsol single points for the adatom's vibrations in the DFT code, 3 runs (85 atoms): 23 to 25 s each on one H100.", "r²SCAN+rVV10 single point of a clean slab, with the search for lower states, in the DFT code (84 atoms): 2,561 s on 16 vCPUs (AMD EPYC).", "r²SCAN+rVV10 states of a free atom in the DFT code (1 atoms): 64 s on 8 vCPUs (AMD EPYC).", "r²SCAN+rVV10 points that settle a minimum, and its search for lower states, in the DFT code (85 atoms): 149 s on one H100.", "r²SCAN+rVV10 points that settle a saddle, and its search for lower states, in the DFT code, 3 runs (85 atoms): 134 to 238 s each on one H100.", "RPBE relaxation of a bulk metal in the DFT code (1 atoms): 9 s on 8 vCPUs (AMD EPYC).", "RPBE relaxation of a clean slab, 2 runs (84 atoms): 121 to 388 s each on 16 vCPUs (AMD EPYC).", "RPBE single point of a clean slab, with the search for lower states, in the DFT code (84 atoms): 353 s on 16 vCPUs (AMD EPYC).", "RPBE states of a free atom in the DFT code (1 atoms): 17 s on 8 vCPUs (AMD EPYC).", "RPBE points that settle a minimum, and its search for lower states, in the DFT code (85 atoms): 39 s on one H100.", "RPBE points that settle a saddle, and its search for lower states, in the DFT code, 3 runs (85 atoms): 49 to 89 s each on one H100."]}